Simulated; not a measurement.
{"material": "amorphous SiO₂/largely crystalline HfO₂ with an oxide layer of Mg", "family": "dipole layers between amorphous silica and largely crystalline hafnia", "design": {"dopant": "Mg", "codopant": null, "share": 50}, "added_cations_1e14_per_cm2": {"Mg": 7.26}, "method": "Learned potentials made this structure. NEP89 quenched the two films, and PET-MAD relaxed them, and then, with every mass set to 25 u, melted the middle of the stack at 5000 K, held it at 3200 K for 4.5 ps, cooled it to 1400 K in 9 ps and then to 100 K, and relaxed it. r²SCAN at 500 eV (PAW, Γ point, dipole correction) then relaxed it for up to 12 steps, towards 0.12 eV/Å. Atoms tagged 0 stayed where the potentials put them, and those tagged 2 moved as one body. A threshold shift is the vacuum step of a blank, which is the same stack with a layer of HfO₂, less this stack's.", "check_against_measurements": "This method missed its check: for six elements, differences between mean shifts were 0.32 V off, where 0.25 was allowed and predicting no change gives 0.44. That supports a large change's direction, and not its size. The other quantities are unchecked.", "limits": "There is no silicon channel, gate metal or fixed charge, and the layer was put at the interface by hand. The potentials have no explicit long-range electrostatics. PET-MAD's energies favour large dipoles more than r²SCAN's do, so it probably exaggerates differences between layers. The slab's free faces can set its gap.", "note": "This is one small glass. Its step scatters by about 0.8 V from glass to glass, so only the mean of many is a prediction. A state's shares are as the DFT code divides it among the atoms, and another division would give other shares.", "caution": "Some of these results are doubtful; see the notes after them.", "zero_of_the_shifts": "The blank only adds HfO₂ to HfO₂, which should shift nothing, yet its vacuum step lies 0.26 ± 0.05 V from that of the stack with no layer, for an unknown cause. So the zero of these shifts is unsure by about that much, and those from the blank were mostly more negative than the measured ones.", "threshold_shift_of_all_cells_V": {"mean": -0.404, "standard_error": 0.085, "cells": 128, "mean_from_the_stack_with_no_layer": -0.139}, "r2SCAN": {"vacuum_step_hafnia_less_silica_eV": -1.279, "slab_gap_eV": 4.262, "highest_filled_state_shares": {"O": 0.95, "Si": 0.03, "Hf": 0.0, "Mg": 0.02}, "lowest_empty_state_shares": {"O": 0.47, "Si": 0.02, "Hf": 0.44, "Mg": 0.08}, "threshold_shift_V": -0.087, "largest_force_left_eV_per_angstrom": 0.09, "dopants": {"Mg": {"effective_coordination_number": 4.06, "oxygen_bond_angstrom": 2.015, "share_of_its_oxygens_on_Si": 0.59, "share_of_its_oxygens_on_Hf": 0.66}}, "Si_O_Si_bridges": 40, "oxygens_on_one_Si": 16, "O_O_bonds": 0}, "structure_from_the_learned_potentials": {"cell_angstrom": [10.5, 10.5, 28.0], "elements": "O O O O O Si Si O Si Si Si Si O O O O O O Si O O O Si O Si Si O Si Si O O O O O O Si O O O O Si O O O O Si Si Si O O O Si Si Si O O O O O O O Si O O O Si O O Si Si O O Hf O O O Hf Hf O O O O Hf O O Hf O O Hf O Hf O O O Hf O O O O O Hf Hf O O O O O O O Hf O O O O O O O Hf Hf Hf Hf O O O O O Hf O O Hf Hf O O Hf Hf O O Hf Hf O Hf Hf O O Mg Mg O O O O Mg O Mg O Mg O Mg Mg O Mg", "tags": "0001110111010010110000111011001110100011000101001010110000100111100011111221121121211121112222111222211222222112111211222111222222121121121112211111111111111111", "positions_angstrom": [[0.65, 7.372, 8.714], [7.923, 1.244, 8.943], [8.606, 9.774, 5.93], [9.769, 3.334, 12.582], [2.58, 0.702, 11.248], [7.625, 7.008, 10.116], [7.054, 9.508, 6.373], [6.472, 7.952, 10.842], [7.834, 2.884, 9.274], [6.399, 8.422, 12.392], [3.577, 5.791, 7.305], [3.269, 2.114, 11.803], [9.646, 9.429, 8.238], [1.666, 3.479, 5.378], [9.01, 7.865, 10.219], [0.365, 2.667, 7.476], [1.713, 5.378, 11.168], [10.418, 6.675, 12.475], [6.63, 6.561, 7.108], [2.725, 1.775, 7.0], [2.504, 6.864, 6.706], [7.392, 6.573, 8.553], [8.882, 0.954, 15.321], [3.071, 3.228, 10.583], [5.748, 5.308, 14.977], [6.426, 0.661, 8.68], [5.824, 0.398, 10.161], [9.258, 2.207, 11.546], [10.016, 9.482, 6.67], [9.395, 3.806, 5.606], [9.157, 3.194, 10.223], [7.834, 5.688, 11.019], [6.241, 10.084, 12.645], [0.58, 0.2, 6.487], [6.548, 4.97, 13.605], [1.262, 1.297, 7.49], [8.175, 3.65, 7.918], [7.003, 2.709, 5.679], [6.535, 3.262, 10.094], [4.447, 5.421, 11.009], [0.353, 3.848, 6.33], [1.536, 0.612, 8.918], [5.041, 6.431, 7.397], [4.932, 1.864, 12.103], [3.737, 4.37, 6.559], [3.813, 7.349, 14.041], [5.783, 1.675, 5.988], [3.136, 2.977, 5.994], [7.769, 1.528, 11.873], [4.432, 2.27, 5.261], [2.554, 2.461, 13.174], [7.929, 3.869, 6.332], [3.123, 4.881, 10.332], [1.195, 0.362, 10.494], [6.676, 9.743, 7.946], [6.801, 7.912, 6.203], [5.627, 1.62, 7.623], [6.175, 0.134, 5.547], [4.968, 6.733, 17.301], [0.434, 5.36, 6.946], [0.163, 8.031, 6.253], [10.254, 8.51, 9.427], [0.657, 9.307, 10.529], [6.633, 6.598, 15.496], [5.102, 7.884, 13.227], [0.928, 6.899, 7.159], [2.892, 5.455, 8.737], [7.207, 5.324, 6.221], [6.211, 0.963, 11.633], [1.423, 6.026, 12.659], [4.144, 5.838, 14.726], [2.545, 7.134, 13.068], [0.008, 2.405, 17.213], [1.594, 0.083, 20.726], [10.338, 8.188, 22.736], [6.841, 6.473, 19.085], [6.924, 7.596, 17.352], [3.341, 1.499, 21.209], [7.313, 1.482, 15.394], [1.73, 0.867, 16.919], [6.843, 0.13, 22.681], [10.465, 1.211, 18.999], [10.339, 6.748, 21.212], [3.275, 6.526, 19.123], [6.678, 3.979, 18.633], [8.74, 4.872, 18.628], [5.09, 7.862, 20.922], [6.849, 9.131, 18.941], [1.547, 10.236, 18.645], [4.958, 1.463, 17.003], [5.091, 9.336, 22.311], [8.602, 5.334, 20.726], [3.341, 0.13, 22.682], [8.588, 7.86, 20.924], [9.874, 8.534, 13.607], [1.661, 6.244, 16.957], [0.078, 3.924, 18.535], [6.837, 8.188, 22.739], [5.09, 2.614, 20.919], [6.842, 5.379, 22.681], [5.091, 4.085, 22.31], [3.206, 2.321, 17.386], [9.79, 7.334, 15.119], [10.344, 5.379, 22.686], [3.341, 5.381, 22.684], [3.342, 8.19, 22.737], [8.602, 0.082, 20.726], [1.593, 5.333, 20.727], [10.343, 0.128, 22.684], [10.251, 7.514, 17.317], [1.414, 8.799, 17.039], [8.591, 2.611, 20.924], [1.718, 3.318, 16.31], [10.355, 9.095, 18.916], [0.879, 9.603, 13.93], [1.59, 7.861, 20.926], [3.495, 4.037, 18.313], [3.156, 7.608, 17.363], [3.339, 6.75, 21.211], [6.838, 6.75, 21.212], [1.591, 9.335, 22.312], [3.178, 1.285, 19.074], [8.638, 3.297, 17.13], [10.083, 2.0, 15.05], [5.096, 0.087, 20.726], [10.343, 2.938, 22.733], [8.591, 9.334, 22.311], [6.839, 2.94, 22.735], [1.594, 2.611, 20.922], [1.593, 4.084, 22.311], [8.66, 10.168, 18.629], [3.343, 2.939, 22.736], [8.61, 8.711, 17.152], [5.072, 5.261, 18.682], [6.84, 1.501, 21.21], [10.292, 6.433, 19.046], [9.222, 0.677, 16.91], [8.594, 4.085, 22.311], [5.335, 10.326, 18.392], [6.954, 1.213, 18.736], [6.739, 2.628, 17.1], [10.342, 1.498, 21.21], [5.092, 5.335, 20.725], [3.508, 9.3, 18.441], [6.614, 10.137, 14.875], [1.617, 5.183, 18.763], [5.639, 4.116, 16.099], [1.328, 4.939, 13.846], [8.595, 6.16, 17.158], [10.428, 1.135, 11.211], [6.135, 4.623, 11.493], [3.396, 8.31, 15.29], [1.945, 9.825, 15.44], [7.757, 7.962, 13.15], [0.82, 2.991, 13.806], [8.666, 10.106, 14.446], [9.641, 4.986, 11.358], [2.222, 5.031, 15.523], [5.916, 9.388, 16.602], [8.107, 6.33, 14.27]]}, "structure_after_r2SCAN": {"cell_angstrom": [10.5, 10.5, 28.0], "elements": "O O O O O Si Si O Si Si Si Si O O O O O O Si O O O Si O Si Si O Si Si O O O O O O Si O O O O Si O O O O Si Si Si O O O Si Si Si O O O O O O O Si O O O Si O O Si Si O O Hf O O O Hf Hf O O O O Hf O O Hf O O Hf O Hf O O O Hf O O O O O Hf Hf O O O O O O O Hf O O O O O O O Hf Hf Hf Hf O O O O O Hf O O Hf Hf O O Hf Hf O O Hf Hf O Hf Hf O O Mg Mg O O O O Mg O Mg O Mg O Mg Mg O Mg", "tags": "0001110111010010110000111011001110100011000101001010110000100111100011111221121121211121112222111222211222222112111211222111222222121121121112211111111111111111", "positions_angstrom": [[0.65, 7.372, 8.714], [7.923, 1.244, 8.943], [8.606, 9.774, 5.93], [9.802, 3.401, 12.491], [2.638, 0.682, 11.226], [7.661, 7.027, 10.077], [7.054, 9.508, 6.373], [6.476, 7.992, 10.664], [7.851, 2.868, 9.257], [6.428, 8.438, 12.212], [3.577, 5.791, 7.305], [3.348, 2.107, 11.721], [9.646, 9.429, 8.238], [1.666, 3.479, 5.378], [9.021, 7.915, 10.219], [0.365, 2.667, 7.476], [1.695, 5.229, 11.032], [10.444, 6.644, 12.199], [6.63, 6.561, 7.108], [2.725, 1.775, 7.0], [2.504, 6.864, 6.706], [7.392, 6.573, 8.553], [8.943, 0.915, 14.971], [3.153, 3.153, 10.45], [5.804, 5.277, 14.681], [6.426, 0.661, 8.68], [5.811, 0.409, 10.14], [9.304, 2.23, 11.51], [10.016, 9.482, 6.67], [9.395, 3.806, 5.606], [9.198, 3.171, 10.154], [7.882, 5.696, 10.951], [6.278, 10.083, 12.531], [0.58, 0.2, 6.487], [6.618, 4.859, 13.356], [1.262, 1.297, 7.49], [8.175, 3.65, 7.918], [7.003, 2.709, 5.679], [6.552, 3.224, 10.079], [4.44, 5.372, 10.984], [0.353, 3.848, 6.33], [1.536, 0.612, 8.918], [5.041, 6.431, 7.397], [4.985, 1.873, 12.076], [3.737, 4.37, 6.559], [3.84, 7.298, 13.723], [5.783, 1.675, 5.988], [3.136, 2.977, 5.994], [7.825, 1.529, 11.819], [4.432, 2.27, 5.261], [2.649, 2.534, 13.073], [7.929, 3.869, 6.332], [3.147, 4.812, 10.271], [1.236, 0.36, 10.501], [6.676, 9.743, 7.946], [6.801, 7.912, 6.203], [5.627, 1.62, 7.623], [6.175, 0.134, 5.547], [5.041, 6.683, 16.921], [0.434, 5.36, 6.946], [0.163, 8.031, 6.253], [10.273, 8.525, 9.42], [0.669, 9.31, 10.535], [6.692, 6.578, 15.13], [5.121, 7.849, 12.942], [0.928, 6.899, 7.159], [2.892, 5.455, 8.737], [7.207, 5.324, 6.221], [6.26, 0.999, 11.582], [1.427, 5.999, 12.457], [4.202, 5.795, 14.4], [2.573, 7.11, 12.751], [0.072, 2.342, 16.857], [1.685, -0.002, 20.309], [10.43, 8.103, 22.319], [6.945, 6.386, 18.663], [6.995, 7.541, 16.972], [3.432, 1.414, 20.792], [7.389, 1.462, 15.034], [1.815, 0.791, 16.52], [6.934, 0.045, 22.264], [10.564, 1.144, 18.606], [10.43, 6.663, 20.795], [3.367, 6.437, 18.726], [6.763, 3.899, 18.282], [8.809, 4.824, 18.21], [5.181, 7.778, 20.505], [6.905, 9.061, 18.566], [1.615, 10.163, 18.245], [5.045, 1.39, 16.592], [5.182, 9.251, 21.894], [8.693, 5.249, 20.31], [3.432, 0.045, 22.265], [8.679, 7.775, 20.508], [9.934, 8.538, 13.24], [1.749, 6.197, 16.596], [0.153, 3.866, 18.144], [6.928, 8.104, 22.322], [5.181, 2.529, 20.502], [6.933, 5.294, 22.264], [5.182, 4.0, 21.892], [3.289, 2.233, 16.956], [9.902, 7.346, 14.761], [10.435, 5.294, 22.269], [3.432, 5.296, 22.267], [3.433, 8.105, 22.32], [8.693, -0.002, 20.31], [1.684, 5.248, 20.31], [10.434, 0.043, 22.267], [10.331, 7.456, 16.904], [1.487, 8.74, 16.659], [8.682, 2.526, 20.507], [1.76, 3.24, 15.917], [10.425, 9.028, 18.515], [0.937, 9.598, 13.559], [1.681, 7.776, 20.508], [3.567, 3.971, 17.849], [3.234, 7.56, 17.002], [3.43, 6.665, 20.794], [6.929, 6.665, 20.795], [1.682, 9.25, 21.894], [3.284, 1.228, 18.654], [8.706, 3.244, 16.75], [10.159, 1.929, 14.722], [5.187, 0.002, 20.309], [10.434, 2.853, 22.316], [8.682, 9.249, 21.894], [6.93, 2.855, 22.318], [1.685, 2.526, 20.505], [1.684, 3.999, 21.894], [8.718, 10.078, 18.24], [3.434, 2.854, 22.319], [8.67, 8.647, 16.764], [5.149, 5.177, 18.257], [6.931, 1.416, 20.794], [10.353, 6.363, 18.634], [9.266, 0.622, 16.555], [8.685, 4.0, 21.894], [5.393, 10.271, 18.02], [7.023, 1.144, 18.352], [6.811, 2.576, 16.75], [10.433, 1.413, 20.792], [5.183, 5.25, 20.308], [3.575, 9.231, 18.088], [6.684, 10.116, 14.602], [1.692, 5.117, 18.356], [5.675, 4.116, 15.831], [1.335, 4.982, 13.685], [8.679, 6.082, 16.707], [10.482, 1.158, 11.201], [6.166, 4.621, 11.391], [3.442, 8.266, 14.958], [2.006, 9.776, 15.067], [7.784, 7.948, 12.929], [0.901, 3.036, 13.669], [8.74, 10.072, 14.108], [9.704, 4.957, 11.166], [2.39, 4.951, 15.247], [5.961, 9.325, 16.252], [8.222, 6.263, 13.97]]}, "notes_on_the_results": {"known_limit": "The melt's height was fixed by an assumed volume for each oxide, mostly near its crystal's, so the added thickness largely repeats that input, and says little about which volumes suit a glass. Also, the blank's own HfO₂ opens about two Si–O–Si bridges a cell, and leaves about four more oxygens on one Si, so a gain in bridges against the blank needn't mean that a layer makes any. "}, "run_times": ["melt and quench of 2 cells with the learned potential PET-MAD, 64 runs (160 atoms): 1,959 to 4,689 s each on 4 vCPUs (AMD EPYC, Intel Xeon).", "r²SCAN relaxation, 128 runs (160 atoms): 95 to 532 s each on 16 vCPUs (AMD EPYC, Intel Xeon).", "HSE06 single point, 4 runs (160 atoms): 400 to 609 s each on 16 vCPUs (AMD EPYC, Intel Xeon)."]}